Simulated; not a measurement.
{"formula": "ScMnSb2", "space_group": "P4/nmm", "property": "altermagnetism and spin splitting", "method": {"name": "r²SCAN", "program": "dft", "known_error": "Its classing of a given order agreed with a second analysis for all 137 antiferromagnets in our tests, so it is as sure as the calculated order and structure."}, "notes": ["These values belong to the calculated collinear order, which may well not be the real one, and another order would have others.", "The values leave out spin–orbit coupling.", "The remaining notes are on the crystal's structure and ground state.", "r²SCAN can give a metal moments that are too large, or that the real one lacks, and can choose the wrong order."], "caution": "The crystal's structure or ground state is in some doubt; see the notes after the results.", "structure": {"origin_choice": 2, "cell": {"a": 4.19, "c": 10.203}, "sites": [["Sc", "2c", 0.25, 0.25, 0.2742], ["Mn", "2a", 0.75, 0.25, 0], ["Sb", "2b", 0.75, 0.25, 0.5], ["Sb", "2c", 0.25, 0.25, 0.8181]], "relaxed_in": "r²SCAN", "starting_structure": "a calculated one from the Alexandria database"}, "values": {"is_altermagnet": false, "largest_spin_moment_within_a_sphere_μB": 4.09}, "ground_state": {"method": "r²SCAN", "program": "dft", "energy_above_hull_meV_per_atom": 119, "magnetic_order": "antiferromagnetic", "kind_of_order_is_decided_in_this_method": false}, "notes_on_the_results": {"notes": ["In the calculated order, spins are parallel out to 9.37 Å, and opposed in all of the Mn–Mn pairs at 10.20 Å and in all at 10.62 Å. The real crystal's pattern can be another.", "It isn't an altermagnet, since a translation takes one spin's atoms to the other's, which makes the two spins' bands the same at every k-point. None of the orders that were searched is one.", "The remaining notes are on the crystal's structure and ground state.", "The magnetic order is undecided, since the lowest states are too close to rank with confidence."]}}